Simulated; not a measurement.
{"formula": "YbP", "space_group": "Fm-3m", "property": "the elastic constants, and the bulk, shear and Young's moduli", "method": {"name": "small strains, starting from the crystal as relaxed in r²SCAN", "program": "our DFT code", "run_in": "r²SCAN", "as_run": ["Our DFT code strained the relaxed crystal, in r²SCAN."], "in_general": "The cell is strained slightly along each independent direction, its atoms are relaxed, and the elastic constants are read from the stresses, in the ground state's own method and magnetic order. The moduli are Hill's means for a dense polycrystal at 0 K. They say how a perfect crystal gives at first, and nothing of when it yields or breaks. Our DFT code, VASP or ABINIT gives the forces and stresses, and our own scripts fit the constants to them. Outside our DFT code they also relax the atoms, and they correct VASP's stress for its cutoff."}, "notes": ["Our DFT code strained the relaxed crystal, in r²SCAN."], "values": {"bulk_modulus_in_GPa": null, "shear_modulus_in_GPa": null, "Young's_modulus_in_GPa": null}, "structure": {"cell": {"a": 5.606}, "sites": [["Yb", "4a", 0, 0, 0], ["P", "4b", 0.5, 0.5, 0.5]], "relaxed_in": "r²SCAN", "starting_structure": "a calculated one from the Materials Project"}, "notes_on_the_results": {"notes": ["Stiffness: no result. A strained cell's electrons did not reach self-consistency."]}, "run_times": {"this_calculation": ["Our DFT code, r²SCAN relaxation in a fixed cell for the elastic constants, with its SCF unconverged, 4 runs (4 atoms, 19×19×19 k-mesh, spin-polarised): 4.9 to 15 min each on 16 vCPUs (AMD EPYC), summing to 38 min."]}}